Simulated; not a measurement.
{"formula": "Ba3Ca2Sb3", "space_group": "P6_3/mcm", "property": "band gap", "method": {"name": "HSE06, without phonons or spin–orbit coupling, but for the values that name the coupling", "program": "dft", "known_error": "We have no test on such magnets, and in our tests on 44 magnetic insulators of 3d metals HSE06 missed the measured gap by 0.7 eV on average."}, "notes": ["Whether the gap is direct is judged in the zone of the magnetic cell, which is twice as large as the crystal's primitive cell and folds its bands.", "That is with the moments along c, and is only an estimate, since a magnet's band edges may be other states in the two methods.", "The remaining notes are on the crystal's structure and ground state.", "r²SCAN+rVV10 can choose the wrong magnetic order, or give one to a crystal that really has none."], "caution": "The crystal's structure or ground state is in some doubt; see the notes after the results.", "values": {"band_gap_eV": 0.16, "gap_type": "direct", "least_direct_gap_eV": 0.16, "band_gap_with_spin_orbit_eV": 0.15}, "structure": {"cell": {"a": 9.722, "c": 7.269}, "sites": [["Ba", "6g", 0.2547, 0, 0.25], ["Ca", "4d", "1/3", "2/3", 0], ["Sb", "6g", 0.6041, 0, 0.25]], "relaxed_in": "r²SCAN+rVV10", "starting_structure": "a calculated one from the Alexandria database"}, "ground_state": {"method": "r²SCAN+rVV10", "program": "dft", "energy_above_hull_meV_per_atom": 64, "band_gap_eV": 0.1, "band_gap_with_spin_orbit_eV": 0.08, "magnetic_order": "antiferromagnetic"}, "notes_on_the_results": {"notes": ["The gap with spin–orbit coupling is HSE06's, less the 0.01 eV that the coupling takes from the gap in r²SCAN+rVV10 on this structure.", "The coupling changes the ground state's gap by at most a third, and on average narrows its direct gaps by under a third of the least one, so the bands are taken not to be inverted by it.", "The remaining notes are on the crystal's structure and ground state.", "Each spin is spread over several atoms or lies between them. The spin density's absolute value adds up to 0.89 μB per formula unit, and the moments within atomic spheres, without their signs, to 0.10. The state that counts as parallel spins has a net moment of 1.00 μB per formula unit. DFT often gives a metal weak moments that the real one lacks, so this one's may not be real.", "The ground state's band edges weren't searched for again with spin–orbit coupling, so its gap with that may be too wide."]}, "run_times": {"this_property": ["HSE06 single point with band energies, 3 runs (32 atoms, 4 k-points, spin-polarised): from 2.4 min (bands at 3 k-points) to 11 min (bands at 5 k-points) on 32 vCPUs (Intel Xeon), summing to 19 min."]}}